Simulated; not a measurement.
{"formula": "C13H14CuN4O2S", "space_group": "P-1", "property": "refractive index and optical absorption", "method": {"name": "r²SCAN+rVV10 by independent particles, moved to HSE06's gap, without excitons, local fields, phonons or spin–orbit coupling", "program": "dft", "known_error": "We have no test on magnets, and in our tests on 54 other crystals with direct gaps over 1.2 eV, it missed the refractive index measured below the gap by 3% on average."}, "notes": ["In a magnet one shift for all transitions is crude, and those within an ion's own shell, which colour many such crystals, are missing. Local fields, which are strong in a molecule or a molecular ion, would lower the index most along its bonds, and can halve the birefringence, though they hardly changed a carbonate's.", "The onsets share the error of HSE06's gap. In our tests on nine magnetic oxides of copper, HSE06's gap was always wider than the measured one, by 1.4 eV on average.", "Coordinates of k are in the reciprocal axes of the conventional cell.", "The remaining notes are on the crystal's structure and ground state.", "r²SCAN binds monovalent Cu in oxides too weakly against divalent Cu and the metal, by about 0.1 eV for each Cu atom in our test against measurement. So it makes Cu₂O unstable against CuO and Cu, though the real one is stable.", "Without a U, the gap in r²SCAN+rVV10 of a compound with moments on an open d shell can be several times too narrow.", "r²SCAN+rVV10 can choose the wrong magnetic order, or give one to a crystal that really has none."], "caution": "The crystal's structure or ground state is in some doubt; see the notes after the results.", "structure": {"cell": {"a": 7.841, "b": 9.367, "c": 9.897, "alpha": 92.58, "beta": 90.09, "gamma": 111.46}, "sites": [["Cu", "2i", 0.1269, 0.4648, 0.301], ["C", "2i", 0.0103, 0.6252, 0.1173], ["C", "2i", 0.0313, 0.2053, 0.0444], ["C", "2i", 0.0611, 0.9494, 0.3208], ["C", "2i", 0.0711, 0.2523, 0.5194], ["C", "2i", 0.11, 0.3209, 0.952], ["C", "2i", 0.1567, 0.8507, 0.9399], ["C", "2i", 0.2045, 0.6799, 0.1011], ["C", "2i", 0.2244, 0.5399, 0.7546], ["C", "2i", 0.251, 0.6462, 0.6472], ["C", "2i", 0.2752, 0.7954, 0.0103], ["C", "2i", 0.2967, 0.3863, 0.9169], ["C", "2i", 0.3545, 0.494, 0.8197], ["C", "2i", 0.4757, 0.0499, 0.6743], ["O", "2i", 0.2982, 0.619, 0.1754], ["O", "2i", 0.4004, 0.152, 0.7384], ["N", "2i", 0.05, 0.4787, 0.7893], ["N", "2i", 0.0911, 0.1629, 0.6136], ["N", "2i", 0.0982, 0.7518, 0.5068], ["N", "2i", 0.1016, 0.6634, 0.6076], ["H", "2i", 0.0104, 1.0315, 0.2777], ["H", "2i", 0.1177, 0.1578, 0.0977], ["H", "2i", 0.1176, 0.897, 0.2405], ["H", "2i", 0.1701, 0.0098, 0.3943], ["H", "2i", 0.2206, 0.1745, 0.6455], ["H", "2i", 0.2178, 0.9431, 0.8721], ["H", "2i", 0.3825, 0.7034, 0.6012], ["H", "2i", 0.3715, 0.9714, 0.6051], ["H", "2i", 0.3964, 0.3493, 0.9656], ["H", "2i", 0.422, 0.8445, 0.9948], ["H", "2i", 0.4022, 0.8876, 0.3824], ["H", "2i", 0.4973, 0.5408, 0.7919], ["H", "2i", 0.4868, 0.0175, 0.2511], ["H", "2i", 0.4957, 0.7559, 0.2282], ["S", "2i", 0.2719, 0.3667, 0.439]], "relaxed_in": "r²SCAN+rVV10", "starting_structure": "a measured one from the Crystallography Open Database"}, "values": {"refractive_index_at_long_wavelengths": 1.99, "electronic_permittivity": 3.94, "refractive_index_at_589_nm": 2.17, "refractive_index_at_589_nm_by_polarisation": {"at 45° from b": 1.68, "nearly perpendicular to the bc plane": 2.13, "at 43° from c": 2.61}, "birefringence_at_long_wavelengths": 0.694, "birefringence_at_589_nm": 0.93, "abbe_number": null, "onset_of_direct_absorption_at_1_per_μm_eV": 2.39, "onset_above_band_gap_eV": 0.24, "onset_of_direct_absorption_at_10_per_μm_eV": 2.87, "direct_absorption_at_589_nm_per_μm": 0, "efficiency_of_an_ideal_solar_cell_0.5_μm_thick_by_direct_absorption_percent": 13.7}, "ground_state": {"method": "r²SCAN+rVV10", "program": "dft", "energy_above_hull_meV_per_atom": 237, "magnetic_order": "antiferromagnetic", "kind_of_order_is_decided_in_this_method": false}, "notes_on_the_results": {"notes": ["Every transition is moved up by 0.91 eV, which makes the least direct gap 2.17 eV, as in HSE06. That is also its band gap, to within 0.02 eV.", "The transition across r²SCAN+rVV10's least direct gap, at the zone-boundary point k = (0, 0.5, −0.5), is forbidden or nearly so: its Kane energy 2|p|²/m is under 0.01 eV. The first transition at that point whose mean Kane energy is 1 eV or more lies 2.63 eV higher.", "Some polarisation reaches 1 per μm at 2.38 eV, and at 2.76 eV all of them do, a spread of 0.38 eV. The first polarisation lies at 27° from a and the last at 50° from c, 47° apart.", "Up to 9 eV, the mean ε₂, smoothed by 0.1 eV, has peaks of 4.9 at 3.5 eV, 4.3 at 3.9 eV, 3.5 at 5.0 eV and 2.4 at 6.2 eV.", "The mean index rises by 0.2100 from 656 to 486 nm, for an Abbe number of 5.6, which doesn't count, since the crystal absorbs at or near those wavelengths.", "Sunlight (AM1.5G) offers 11.5 mA/cm² above the band gap of 2.15 eV, of which a film 500 nm thick on a mirror, with no reflection at its front, absorbs 8.1. With only the radiative loss of a perfect absorber with that gap, a film's efficiency would be 13.7%.", "The remaining notes are on the crystal's structure and ground state.", "The magnetic order is undecided, since the lowest states are too close to rank with confidence.", "The gap depends on the order: in r²SCAN+rVV10 and on the same k-points, another state, with a net moment of 1.0 μB per formula unit, has a gap that is 0.07 eV narrower."]}, "run_times": {"this_property": ["HSE06 single point with band energies (70 atoms, 12 k-points, bands at 6 k-points, spin-polarised): 2.1 min on 32 vCPUs (Intel Xeon).", "r²SCAN+rVV10 single point with independent-particle optics (70 atoms, 60 k-points, 289 bands, k·p interpolation between the k-points, spin-polarised): 4.8 min on 16 vCPUs (AMD EPYC).", "r²SCAN+rVV10 single point with independent-particle optics (70 atoms, 60 k-points, 1 k-point for the optics, 83 empty bands, spin-polarised): 5.0 min on 16 vCPUs (Intel Xeon).", "Together these used 3.7 vCPU-hours."]}}